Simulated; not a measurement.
{"title": "Selective deposition: the packing of a layer of OctPO₃H₂ [octylphosphonic acid] on bare TiN(100)", "series": [{"series": "Selective deposition: a layer of OctPO₃H₂ [octylphosphonic acid] on each surface", "what_changes": "the surface"}, {"series": "Selective deposition: a layer of each inhibitor on bare TiN(100)", "what_changes": "the inhibitor"}], "layer": "a layer of PC₈H₁₈O₃ from OctPO₃H₂, held by O–Ti bonds", "equation": "OctPO₃H₂ → PC₈H₁₈O₃* + ½ H₂", "notation": "A star marks what is bound to the surface.", "method": {"slab": "The slab was cut from the bulk crystal, with 4 atomic layers. The lowest 2 are held at the bulk's places. Its pattern was then repeated in a wider cell. For this record DFT relaxed all but the 80 held atoms of the slab's 160 (Ti₈₀N₈₀), in a periodic cell of 13.36 by 13.36 Å at 90° (1.78 nm²) that is 32.5 Å high.", "dft": "Plane-wave PAW DFT, with a cutoff of 540 eV (around which the plane waves fade out), a 2×2 mesh of k-points shifted from Γ by 0.5 and 0.5 of a step, Gaussian smearing of 0.2 eV and a dipole correction. Each gas is one molecule in a box, at the same cutoff. Structures were converged on r²SCAN+rVV10's own forces, nearly always to 0.04 eV/Å, and to 0.1 unless a doubt says otherwise, by our optimiser, in which a learned potential only chooses the next point. Each energy is then a single point with a search for lower electronic states, magnetic ones included. The values in optB88-vdW, rev-vdW-DF2 and RPBE are such single points on r²SCAN+rVV10's structures, and not those methods' own minima or saddles. RPBE has no dispersion term, so can put a state that dispersion binds, as it does a large adsorbed molecule, far too high.", "form": "Its form is the product of a first reaction on the clean face: scission of its O–H bond at the face's N. Our rule on r²SCAN+rVV10's rates picked it as the likeliest to last, of the forms that were calculated. The hydrogen that it leaves on the face is taken to go as H₂, with no barrier calculated. The fragment may well go on to lose more, which this layer leaves out.", "search": "Molecules were added one at a time, from 885 starts in all, which the potential PET-MAD (PET-MAD-S 1.6, learned from r²SCAN without spin), with D3(BJ) added, relaxed and ranked. The molecules could change their sites, and evenly spaced starts were tried too. The best were also annealed from 450 K with a second learned potential. At each listed coverage DFT took a few steps from the best few of each search, and relaxed the lowest. A lower packing may exist."}, "known_errors": ["This method's transition states missed our check against measurements: r²SCAN+rVV10 put 18 of 19, mostly of small molecules on silicon and metals, lower against the gas than experiments do, and was off by 0.38 eV on average (76% of their mean size, or 3.7 decades in a rate at 250 °C), and rev-vdW-DF2 by 0.30 eV (59%). A second check judged r²SCAN+rVV10's mean errors by pass marks that we fixed beforehand. Its measurements are mostly of small molecules, and its desorptions mostly of weakly bound ones, near 200 K. The 55 free-energy barriers to desorption from metals were 22% off, mostly too high, which passes, but is no better than guessing one value for all (rev-vdW-DF2 was 30% off, mostly too low, and misses). Without Au and Ag r²SCAN+rVV10's error is 32%, which would miss. The 31 on bare oxides and graphite were 18% off, which passes (rev-vdW-DF2 was 29% off, and misses). The 20 prefactors of desorption were 1.5 decades off, mostly too high, which only just passes, but is no better than guessing one value for all. The 16 free-energy barriers to a first reaction on metals were 26% off, mostly too low, which misses (rev-vdW-DF2 was 26% off, mostly too low, and misses). The 14 free-energy barriers to a layer's decomposition on metals were 51% off, mostly too high, which misses, and is no better than guessing one value for all (rev-vdW-DF2 was 50% off, and misses). The worst was four times too high, in a perfect layer that left its fragments no free site, and 3 more layers gave no value. The 10 chances that a precursor reacts at a collision were 4.2 decades off, too high in 8, which misses, and is no better than guessing one value for all (rev-vdW-DF2 was 4.0 decades off, too high in 8, and misses). About half of those references are our estimates from the dose that saturates a face, whereas the calculation is for its best site. The 12 chances that H₂ or CH₄ reacts at a collision with a metal were 1.6 decades off, too high in 12, which passes (rev-vdW-DF2 was 1.0 decades off, too high in 10, and passes). The 43 full layers' densities were 27% off, which misses. On metals the outcome was right for 42 of 43 molecules that react on heating, and 18 of 27 that leave whole, which misses. Another 5 of its slowest cases hadn't ended. No rate was checked for a precursor of Mo, Ru or Hf, on a native oxide, or for any precursor on a layer.", "Of 30 random early layers that were searched again, twice as hard and from another seed, 28 (nine on conductors) were compared in r²SCAN+rVV10, as the other two had since been given another form. The full layer's count changed in 10 (36%), by one molecule in seven and by two in three, so its density is rough. At the same coverage the mean energy of adding moved by 0.05 eV on average (4% of its mean size), either way. The first molecule's moved by over 0.1 eV in five, and by 0.69 eV (32%) at most.", "Every molecule takes one form, that of the first on the clean face, and counts only if it lies about as close to the face as that. Later reactions, such as further bonds to the face or cross-links, are left out, as are the barriers to adding each molecule. The cell holds a whole number of molecules, so the density comes in steps of 0.56 per nm². A real layer has disorder and gaps that so small a cell can't show.", "Energies are electronic ones, extrapolated to no smearing, with no zero-point, thermal or entropy terms and no spin–orbit coupling. They hold for this slab and coverage, and the slab's size wasn't varied for this case.", "These are calculated steps on ideal slabs, and no forecast of whether or where a film grows, even where the methods agree. A rule that we built on such steps called 22 of 50 published cases of selective deposition rightly (44%), where always saying “no selectivity” gets 25."], "doubts": ["Some of these results are doubtful; see the notes after them."], "coverages": {"about": "An energy of adding is the equation's, for each molecule that was added since the row before, and is negative where that is favourable. Heights are those of each molecule's top atom above the clean face's four highest heavy atoms. The hidden share and the widest opening (a circle's diameter) are of the molecules' van der Waals spheres, seen from straight above. The spacing is the mean distance to the nearest molecule's foot. Charges are Bader's, for each molecule's largest fragment. All but the energies are r²SCAN+rVV10's.", "in_order": [{"molecules": 0, "per_nm2": 0.0, "dipole_e_Å": -0.25, "work_function_eV": 2.81}, {"molecules": 1, "per_nm2": 0.6, "bonds_to_the_face": {"O–Ti": {"for_each_molecule": 2.0, "mean_Å": 2.08}}, "heights_Å": [4.4], "spacing_Å": 13.4, "hidden_share": 0.34, "widest_opening_Å": 8.6, "charge_e": -0.83, "dipole_e_Å": -0.23, "work_function_eV": 2.78}, {"molecules": 2, "per_nm2": 1.1, "bonds_to_the_face": {"O–Ti": {"for_each_molecule": 2.0, "mean_Å": 2.09}}, "heights_Å": [4.9, 5.0], "spacing_Å": 4.9, "hidden_share": 0.66, "widest_opening_Å": 4.3, "charge_e": -0.8, "dipole_e_Å": -0.23, "work_function_eV": 2.77}, {"molecules": 3, "per_nm2": 1.7, "bonds_to_the_face": {"O–Ti": {"for_each_molecule": 2.0, "mean_Å": 2.08}}, "heights_Å": [5.0, 5.6, 7.9], "spacing_Å": 4.4, "hidden_share": 0.89, "widest_opening_Å": 2.8, "charge_e": -0.78, "dipole_e_Å": -0.33, "work_function_eV": 2.85}, {"molecules": 4, "per_nm2": 2.2, "bonds_to_the_face": {"O–Ti": {"for_each_molecule": 2.0, "mean_Å": 2.09}}, "heights_Å": [5.4, 5.4, 10.2, 10.8], "spacing_Å": 4.9, "hidden_share": 0.94, "widest_opening_Å": 1.1, "charge_e": -0.77, "dipole_e_Å": -0.29, "work_function_eV": 2.8}, {"molecules": 5, "per_nm2": 2.8, "bonds_to_the_face": {"O–Ti": {"for_each_molecule": 2.0, "mean_Å": 2.08}}, "heights_Å": [5.2, 9.9, 10.8, 11.1, 12.6], "spacing_Å": 4.6, "hidden_share": 0.94, "widest_opening_Å": 2.2, "charge_e": -0.74, "dipole_e_Å": -0.35, "work_function_eV": 2.86}, {"molecules": 6, "per_nm2": 3.4, "bonds_to_the_face": {"O–Ti": {"for_each_molecule": 2.0, "mean_Å": 2.07}}, "heights_Å": [10.2, 10.2, 10.2, 10.2, 10.3, 10.3], "spacing_Å": 4.3, "hidden_share": 1.0, "widest_opening_Å": 0.1, "charge_e": -0.73, "dipole_e_Å": -0.41, "work_function_eV": 2.92}, {"molecules": 7, "per_nm2": 3.9, "bonds_to_the_face": {"O–Ti": {"for_each_molecule": 2.0, "mean_Å": 2.06}}, "heights_Å": [9.8, 10.2, 10.7, 10.9, 12.4, 12.4, 12.6], "spacing_Å": 4.3, "hidden_share": 1.0, "widest_opening_Å": 0.1, "charge_e": -0.72, "dipole_e_Å": -0.65, "work_function_eV": 3.15}, {"molecules": 8, "per_nm2": 4.5, "bonds_to_the_face": {"O–Ti": {"for_each_molecule": 2.0, "mean_Å": 2.06}}, "heights_Å": [12.2, 12.3, 12.4, 12.4, 12.5, 12.6, 12.8, 13.0], "spacing_Å": 4.2, "hidden_share": 1.0, "widest_opening_Å": 0.0, "charge_e": -0.71, "dipole_e_Å": -0.55, "work_function_eV": 3.04}, {"molecules": 9, "per_nm2": 5.0, "is": "the full layer", "bonds_to_the_face": {"O–Ti": {"for_each_molecule": 2.0, "mean_Å": 2.05}}, "heights_Å": [12.8, 12.9, 13.0, 13.2, 13.2, 13.2, 13.2, 13.3, 13.3], "spacing_Å": 4.2, "hidden_share": 1.0, "widest_opening_Å": 0.3, "charge_e": -0.7, "dipole_e_Å": -0.63, "work_function_eV": 3.12}]}, "full_layer": {"criterion": "By our own criterion the layer is full once further molecules would each gain over 2.0 eV less than the first, on average. That is, roughly and within bounds of our own, how much more weakly a molecule could bind and still be taken up and stay at 200 °C.", "molecules": 9, "per_nm2": 5.0, "count_by_each_method_among_the_listed_coverages": {"r²SCAN+rVV10": 9, "rev-vdW-DF2": 9, "optB88-vdW": 9, "RPBE": 9}}, "values": [{"quantity": "the energy of adding the first molecule", "eV": {"r²SCAN+rVV10": -3.73, "rev-vdW-DF2": -3.21, "optB88-vdW": -3.6, "RPBE": -0.97}, "agreement": "The slab's 3 methods with dispersion agree on the sign, and span 0.52 eV, or 14% of r²SCAN+rVV10's value. RPBE, without dispersion, has the same sign as r²SCAN+rVV10."}, {"quantity": "the mean energy of adding a molecule, up to the full layer", "eV": {"r²SCAN+rVV10": -3.86, "rev-vdW-DF2": -3.42, "optB88-vdW": -3.92, "RPBE": -0.97}, "agreement": "The slab's 3 methods with dispersion agree on the sign, and span 0.50 eV, or 13% of r²SCAN+rVV10's value. RPBE, without dispersion, has the same sign as r²SCAN+rVV10."}], "notes": ["On a 3×3 mesh of k-points, r²SCAN+rVV10 moves the first molecule's energy by -0.05 eV (1%).", "On a 3×3 mesh of k-points, r²SCAN+rVV10 moves the full layer's mean energy by -0.02 eV (1%).", "optB88-vdW's values are less sure, since the program warned of the cell with 8 molecules, the cell with 9 molecules and the layer with a hole (density in vacuum).", "rev-vdW-DF2's values are less sure, since the program warned of the cell with 8 molecules, the cell with 9 molecules and the layer with a hole (density in vacuum).", "RPBE's values are less sure, since the program warned of the cell with 5 molecules, the cell with 8 molecules, the cell with 9 molecules and the layer with a hole (density in vacuum)."], "structure": {"about": "The full layer as r²SCAN+rVV10 relaxed it, in Å, without the hydrogens on carbon. The vacuum lies along +z.", "cell_in_the_plane": [[13.36, 0.0], [0.0, 13.36]], "molecules": ["C 15.59 4.33 24.87; C 14.92 3.77 23.62; C 14.69 4.83 22.55; C 14.00 4.29 21.31; C 13.73 5.36 20.25; C 13.08 4.79 18.99; C 12.76 5.84 17.92; C 12.19 5.17 16.67; P 11.82 6.16 15.22; O 13.11 6.55 14.47; O 10.83 5.39 14.37; O 11.14 7.48 15.73; H 11.51 8.26 15.20", "C 12.76 8.01 24.54; C 11.81 7.82 23.36; C 11.83 8.98 22.38; C 10.94 8.74 21.17; C 10.95 9.89 20.17; C 10.17 9.57 18.91; C 10.11 10.72 17.90; C 9.49 10.23 16.60; P 9.18 11.36 15.24; O 10.45 11.80 14.50; O 8.17 10.66 14.35; O 8.51 12.59 15.94; H 7.84 13.03 15.33", "C 14.15 -0.28 24.85; C 13.49 -0.76 23.57; C 13.30 0.36 22.55; C 12.61 -0.10 21.27; C 12.43 1.01 20.25; C 11.79 0.52 18.96; C 11.54 1.61 17.91; C 11.05 0.98 16.61; P 10.58 2.05 15.25; O 11.81 2.55 14.46; O 9.55 1.36 14.37; O 9.87 3.25 15.98; H 9.23 3.70 15.35", "C 6.53 4.01 24.84; C 5.82 3.30 23.70; C 5.51 4.22 22.53; C 4.82 3.52 21.37; C 4.54 4.43 20.18; C 3.92 3.70 19.00; C 3.64 4.61 17.81; C 3.06 3.83 16.62; P 2.53 4.82 15.23; O 3.75 5.29 14.42; O 1.52 4.09 14.37; O 1.81 6.03 15.92; H 1.06 6.36 15.33", "C 17.23 8.66 24.87; C 16.75 8.04 23.56; C 16.25 9.07 22.56; C 15.68 8.45 21.29; C 15.27 9.48 20.24; C 14.65 8.85 19.00; C 14.29 9.85 17.91; C 13.76 9.13 16.67; P 13.28 10.14 15.27; O 14.50 10.59 14.46; O 12.25 9.37 14.42; O 12.53 11.35 15.92; H 11.76 11.65 15.34", "C 5.15 -0.34 24.88; C 4.46 -0.99 23.69; C 4.14 -0.01 22.57; C 3.48 -0.67 21.37; C 3.15 0.30 20.23; C 2.56 -0.39 19.01; C 2.22 0.56 17.88; C 1.72 -0.19 16.64; P 1.23 0.80 15.23; O 2.46 1.27 14.43; O 0.22 0.07 14.37; O 0.52 2.03 15.91; H -0.21 2.38 15.31", "C 11.09 4.34 24.46; C 10.35 3.48 23.44; C 9.89 4.26 22.22; C 9.12 3.39 21.22; C 8.68 4.14 19.98; C 7.96 3.24 18.98; C 7.49 3.98 17.74; C 6.91 3.02 16.71; P 6.59 3.76 15.12; O 7.93 3.96 14.39; O 5.57 2.93 14.37; O 6.03 5.20 15.41; H 5.08 5.29 15.05", "C 8.00 8.53 24.79; C 7.51 7.71 23.61; C 7.01 8.56 22.45; C 6.59 7.75 21.23; C 6.07 8.61 20.09; C 5.58 7.80 18.90; C 5.13 8.67 17.74; C 4.50 7.85 16.61; P 3.98 8.81 15.20; O 5.21 9.22 14.40; O 2.92 8.09 14.37; O 3.28 10.05 15.88; H 2.55 10.40 15.29", "C 9.66 13.09 24.56; C 8.95 12.23 23.53; C 8.46 13.03 22.33; C 7.74 12.18 21.30; C 7.28 12.96 20.08; C 6.63 12.09 19.01; C 6.16 12.90 17.82; C 5.66 12.00 16.69; P 5.23 12.91 15.21; O 6.51 13.29 14.44; O 4.22 12.15 14.36; O 4.55 14.19 15.80; H 3.79 14.49 15.21"], "atoms_of_the_face_that_they_are_bonded_to": "Ti -0.01 -0.01 12.38; Ti 2.67 1.35 12.36; Ti 12.03 9.35 12.34; Ti 1.33 10.69 12.36; Ti 4.01 12.02 12.38; Ti 6.69 0.01 12.37; Ti 9.35 1.32 12.39; Ti -0.01 6.68 12.37; Ti 2.67 8.02 12.39; Ti 5.36 9.35 12.40; Ti 8.00 10.67 12.37; Ti 10.67 12.00 12.37; Ti 12.01 2.67 12.37; Ti 1.32 4.00 12.38; Ti 3.99 5.35 12.34; Ti 5.35 2.69 12.38; Ti 8.04 4.02 12.34; Ti 10.67 5.35 12.38"}, "notes_on_the_results": {"doubts": ["One more molecule wasn't tried, as the search stops at 20 molecules or 440 atoms, so the layer may not be full.", "The program warned of the cell with 8 molecules (density in vacuum).", "The program warned of the cell with 9 molecules (density in vacuum).", "The program warned of the layer with a hole (density in vacuum)."]}, "run_times": ["search for a layer's packing with the learned potential PET-MAD and D3(BJ), 9 runs (190 to 430 atoms): 899 to 4,016 s each on 32 vCPUs (AMD EPYC).", "r²SCAN+rVV10 relaxation, with the learned potential PET-MAD choosing the steps, 2 runs (160 atoms): 165 to 355 s each on 16 vCPUs (Intel Xeon).", "r²SCAN+rVV10 single point, with a search for lower electronic states, 2 runs (160 atoms): 1,157 to 4,335 s each on 16 vCPUs (AMD EPYC, Intel Xeon).", "anneals by molecular dynamics, and relaxations with a learned potential, and not DFT, 9 runs (190 to 430 atoms): 86 to 193 s each on one shared H100.", "r²SCAN+rVV10 start of a relaxation, with the learned potential PET-MAD choosing the steps, 5 runs (190 atoms): 304 to 1,112 s each on 16 vCPUs (AMD EPYC, Intel Xeon).", "a run of the DFT code that needed more memory, 3 runs (190 atoms): 395 to 815 s each on 16 vCPUs (AMD EPYC, Intel Xeon).", "r²SCAN+rVV10 single point, with a search for lower electronic states, 12 runs (160 to 430 atoms): 776 to 2,629 s each on 32 vCPUs (AMD EPYC, Intel Xeon).", "r²SCAN+rVV10 start of a relaxation, with the learned potential PET-MAD choosing the steps, 40 runs (220 to 430 atoms): 156 to 756 s each on 32 vCPUs (AMD EPYC, Intel Xeon).", "r²SCAN+rVV10 relaxation of a molecule in the DFT code, with the learned potential PET-MAD choosing the steps (31 atoms): 51 s on 16 vCPUs (AMD EPYC).", "r²SCAN+rVV10 single point of a molecule in the DFT code, with a search for lower electronic states (31 atoms): 38 s on 16 vCPUs (AMD EPYC).", "r²SCAN+rVV10 relaxation of a molecule in the DFT code, with the learned potential PET-MAD choosing the steps (2 atoms): 11 s on 8 vCPUs (AMD EPYC).", "r²SCAN+rVV10 single point of a molecule in the DFT code, with a search for lower electronic states (2 atoms): 20 s on 8 vCPUs (AMD EPYC).", "search for a layer's weakest molecule with the learned potential PET-MAD and D3(BJ) (430 atoms): 396 s on 16 vCPUs (Intel Xeon).", "r²SCAN+rVV10 relaxation, with the learned potential PET-MAD choosing the steps (400 atoms): 1,592 s on 32 vCPUs (AMD EPYC).", "rev-vdW-DF2 single point, with a search for lower electronic states (160 atoms): 1,326 s on 16 vCPUs (Intel Xeon).", "optB88-vdW single point, with a search for lower electronic states (160 atoms): 1,017 s on 16 vCPUs (Intel Xeon).", "RPBE single point, with a search for lower electronic states, 2 runs (160 to 190 atoms): 625 to 1,625 s each on 16 vCPUs (AMD EPYC, Intel Xeon).", "rev-vdW-DF2 single point, with a search for lower electronic states, 10 runs (190 to 430 atoms): 215 to 1,028 s each on 32 vCPUs (AMD EPYC, Intel Xeon).", "optB88-vdW single point, with a search for lower electronic states, 10 runs (190 to 430 atoms): 329 to 1,310 s each on 32 vCPUs (AMD EPYC, Intel Xeon).", "RPBE single point, with a search for lower electronic states, 9 runs (220 to 430 atoms): 410 to 1,061 s each on 32 vCPUs (AMD EPYC, Intel Xeon).", "rev-vdW-DF2 single point of a molecule in the DFT code, with a search for lower electronic states (31 atoms): 36 s on 16 vCPUs (AMD EPYC).", "optB88-vdW single point of a molecule in the DFT code, with a search for lower electronic states (31 atoms): 35 s on 16 vCPUs (AMD EPYC).", "RPBE single point of a molecule in the DFT code, with a search for lower electronic states (31 atoms): 29 s on 16 vCPUs (Intel Xeon).", "rev-vdW-DF2 single point of a molecule in the DFT code, with a search for lower electronic states (2 atoms): 18 s on 8 vCPUs (AMD EPYC).", "optB88-vdW single point of a molecule in the DFT code, with a search for lower electronic states (2 atoms): 16 s on 8 vCPUs (AMD EPYC).", "RPBE single point of a molecule in the DFT code, with a search for lower electronic states (2 atoms): 9 s on 8 vCPUs (AMD EPYC).", "r²SCAN+rVV10 single point, with a search for lower electronic states (430 atoms): 1,584 s on 60 vCPUs (AMD EPYC)."]}